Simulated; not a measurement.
{"material": "ZnO/Mg₀.₁₈₇₅Zn₀.₈₁₂₅O on GaN(0001)", "family": "junctions of wurtzite nitrides and oxides", "design": {"substrate": "GaN", "face": "0001", "first": "ZnO", "second": "Mg0.1875Zn0.8125O"}, "junction": "ZnO/Mg₀.₁₈₇₅Zn₀.₈₁₂₅O on GaN(0001)", "substrate": "GaN", "face": "0001", "method": "VASP. Each layer is strained to the substrate's lattice and relaxed in r²SCAN+rVV10. Its band edges are HSE06's, plus the shift that spin–orbit coupling gives the valence edge in r²SCAN. A superlattice of the two, relaxed in r²SCAN, lines them up. An alloy's conduction edge is the centre of its lowest unfolded valley.", "check_against_measurements": {"summary": "Against ten measured wurtzite junctions, all with GaN or ZnO as one side, changes in the barrier for holes were worse than predicting none. That comes from ScAlN on GaN, which missed a second-hand value (Jin et al., 2020, as quoted by Lonergan et al., 2026) by 0.79 eV. Our DFT code gives the same barrier within 0.01, and the cause is unchecked. Scandium was left out of these rules after that was seen. The other nine missed by 0.07 on average, where their measured barriers average only 0.11 and none is over 0.25, so they miss the bar too. Of four barriers for electrons, two came out at about half the measured value, and one at over twice it. Larger barriers are unchecked, and the gaps weren't scored.", "properties": {"barrier for electrons": {"bar": "missed, with only four measured junctions against the six needed, which were 0.18 eV off on barriers that average 0.33", "least_change_taken_as_resolved": "0.35 eV"}, "barrier for holes": {"bar": "missed, with an error in a change of 0.25 eV, or 0.09 without one junction with scandium, where predicting no change has 0.17 and the bar is half of that", "least_change_taken_as_resolved": "0.35 eV"}}, "failed": {"barrier for holes, counting one junction with scandium, which was then left out of the family": "an error in a change of 0.25 eV, against a bar of 0.09 and 0.17 for predicting no change"}}, "limits": "The atoms are at rest and the interfaces abrupt. Each layer is taken as coherent and uniform, whether or not it could be grown so. This method's gaps are mostly too small, by up to about 0.3 eV in cubic III–V compounds, 0.5 in cubic II–VI ones and 0.9 in ZnO, so it can close a narrow gap that is really open. On this polar face the layers' polarisation gives them fields. The barriers are the steps at the interfaces, without those. An alloy's small cell can split its top valence bands without any strain, which lifts its valence edge. The small cell also mixes the valleys, so the conduction edge can lie 0.3 eV above the cell's lowest level, and is then uncertain by about 0.1. The line-up is the mean over two cuts of the alloy's cell, of which the first is shown.", "definition": "A barrier is the step in energy that a carrier meets in passing from the first layer into the second, as the mean of the superlattice's two interfaces. For electrons it is the second layer's conduction edge less the first's, and for holes the first layer's valence edge less the second's.", "barriers_eV": {"HSE06": {"electrons": 0.248, "holes": 0.139}, "HSE06 with spin–orbit coupling": {"electrons": 0.248, "holes": 0.137}}, "alignment_as_calculated": "of type I, with both carriers in the first layer, though its smaller barrier is near enough to zero for the method's error to change the type", "fields_along_0001_in_the_superlattices_layers_MV_per_cm": [-0.7, 0.7], "first_layer": {"material": "ZnO", "cell": "four atoms", "unstrained_a_by_Vegards_law_A": 3.228, "mean_strain_in_plane_percent": -1.43, "strain_along_growth_axis_percent": 1.45, "mean_tensile_stress_in_plane_GPa": -3.3, "mean_bond_lengths_A": {"Zn–O": 1.96}, "band_gap_eV": {"HSE06": 2.476, "HSE06 with spin–orbit coupling": 2.459}, "HSE06_valleys_above_conduction_edge_eV": {"Γ": [0.0], "U": [4.8, 4.8, 4.8], "M": [5.43, 5.43, 5.43], "K": [6.59]}, "r2SCAN_splitting_of_top_two_valence_bands_eV": 0.031, "structure_before_relaxing": {"cell_A": [[3.182, 0.0, 0.0], [-1.591, 2.756, 0.0], [0.0, 0.0, 5.259]], "symbols": ["Zn", "O", "Zn", "O"], "positions_A": [[0.0, 1.837, 1.315], [0.0, 1.837, 3.287], [1.591, 0.919, 3.944], [1.591, 0.919, 0.657]]}, "structure_after_relaxing": {"cell_A": [[3.182, 0.0, 0.0], [-1.591, 2.756, 0.0], [0.0, 0.0, 5.29]], "symbols": ["Zn", "O", "Zn", "O"], "positions_A": [[0.0, 1.837, 1.333], [0.0, 1.837, 3.295], [1.591, 0.919, 3.978], [1.591, 0.919, 0.651]]}}, "second_layer": {"material": "Mg0.1875Zn0.8125O", "cell": "one special quasirandom structure of 32 atoms", "unstrained_a_by_Vegards_law_A": 3.229, "mean_strain_in_plane_percent": -1.46, "strain_along_growth_axis_percent": 1.24, "mean_tensile_stress_in_plane_GPa": -3.7, "mean_bond_lengths_A": {"Mg–O": 1.946, "Zn–O": 1.962}, "band_gap_eV": {"HSE06": 2.863, "HSE06 with spin–orbit coupling": 2.844}, "HSE06_valleys_above_conduction_edge_eV": {"Γ": [0.0], "U": [4.59, 4.57, 4.59], "M": [5.27, 5.27, 5.27], "K": [6.16]}, "r2SCAN_splitting_of_top_two_valence_bands_by_strain_and_the_cells_low_symmetry_eV": 0.03, "structure_before_relaxing": {"cell_A": [[6.364, 0.0, 0.0], [-3.182, 5.511, 0.0], [0.0, 0.0, 10.514]], "symbols": ["Mg", "O", "Zn", "O", "Zn", "O", "Zn", "O", "Zn", "O", "Zn", "O", "Zn", "O", "Zn", "O", "Mg", "O", "Zn", "O", "Zn", "O", "Zn", "O", "Zn", "O", "Mg", "O", "Zn", "O", "Zn", "O"], "positions_A": [[0.0, 1.837, 1.314], [0.0, 1.837, 3.286], [1.591, 0.919, 3.943], [1.591, 0.919, 0.657], [0.0, 1.837, 6.571], [0.0, 1.837, 8.543], [1.591, 0.919, 9.2], [1.591, 0.919, 5.914], [-1.591, 4.593, 1.314], [-1.591, 4.593, 3.286], [0.0, 3.674, 3.943], [0.0, 3.674, 0.657], [-1.591, 4.593, 6.571], [-1.591, 4.593, 8.543], [0.0, 3.674, 9.2], [0.0, 3.674, 5.914], [3.182, 1.837, 1.314], [3.182, 1.837, 3.286], [4.773, 0.919, 3.943], [4.773, 0.919, 0.657], [3.182, 1.837, 6.571], [3.182, 1.837, 8.543], [4.773, 0.919, 9.2], [4.773, 0.919, 5.914], [1.591, 4.593, 1.314], [1.591, 4.593, 3.286], [3.182, 3.674, 3.943], [3.182, 3.674, 0.657], [1.591, 4.593, 6.571], [1.591, 4.593, 8.543], [3.182, 3.674, 9.2], [3.182, 3.674, 5.914]]}, "structure_after_relaxing": {"cell_A": [[6.364, 0.0, 0.0], [-3.182, 5.511, 0.0], [0.0, 0.0, 10.551]], "symbols": ["Mg", "O", "Zn", "O", "Zn", "O", "Zn", "O", "Zn", "O", "Zn", "O", "Zn", "O", "Zn", "O", "Mg", "O", "Zn", "O", "Zn", "O", "Zn", "O", "Zn", "O", "Mg", "O", "Zn", "O", "Zn", "O"], "positions_A": [[0.0, 1.826, 1.315], [0.0, 1.836, 3.271], [1.6, 0.923, 3.959], [1.59, 0.927, 0.662], [-0.0, 1.838, 6.603], [-0.0, 1.837, 8.57], [1.59, 0.914, 9.25], [1.593, 0.92, 5.927], [-1.588, 4.599, 1.319], [-1.602, 4.59, 3.29], [0.0, 3.677, 3.952], [0.0, 3.659, 0.659], [-1.594, 4.591, 6.604], [-1.592, 4.592, 8.567], [-0.0, 3.678, 9.247], [-0.0, 3.675, 5.922], [3.182, 1.822, 1.315], [3.182, 1.854, 3.271], [4.764, 0.923, 3.959], [4.774, 0.928, 0.662], [3.182, 1.843, 6.613], [3.182, 1.838, 8.576], [4.774, 0.914, 9.25], [4.771, 0.92, 5.927], [1.588, 4.599, 1.319], [1.602, 4.59, 3.29], [3.182, 3.674, 3.962], [3.182, 3.658, 0.665], [1.594, 4.591, 6.604], [1.592, 4.592, 8.567], [3.182, 3.679, 9.253], [3.182, 3.674, 5.915]]}}, "superlattice_before_relaxing": {"cell_A": [[6.364, 0.0, 0.0], [-3.182, 5.511, 0.0], [0.0, 0.0, 31.696]], "symbols": ["Zn", "O", "Zn", "O", "Zn", "O", "Zn", "O", "Zn", "O", "Zn", "O", "Zn", "O", "Zn", "O", "Zn", "O", "Zn", "O", "Zn", "O", "Zn", "O", "Zn", "O", "Zn", "O", "Zn", "O", "Zn", "O", "Zn", "O", "Zn", "O", "Zn", "O", "Zn", "O", "Zn", "O", "Zn", "O", "Zn", "O", "Zn", "O", "Mg", "O", "Zn", "O", "Zn", "O", "Zn", "O", "Zn", "O", "Zn", "O", "Zn", "O", "Zn", "O", "Mg", "O", "Zn", "O", "Zn", "O", "Zn", "O", "Zn", "O", "Mg", "O", "Zn", "O", "Zn", "O", "Mg", "O", "Zn", "O", "Zn", "O", "Zn", "O", "Mg", "O", "Zn", "O", "Zn", "O", "Mg", "O"], "positions_A": [[0.0, 1.837, 1.333], [0.0, 1.837, 3.295], [1.591, 0.919, 3.978], [1.591, 0.919, 0.651], [0.0, 1.837, 6.623], [0.0, 1.837, 8.585], [1.591, 0.919, 9.267], [1.591, 0.919, 5.94], [0.0, 1.837, 11.912], [0.0, 1.837, 13.875], [1.591, 0.919, 14.557], [1.591, 0.919, 11.23], [-1.591, 4.593, 1.333], [-1.591, 4.593, 3.295], [-0.0, 3.674, 3.978], [-0.0, 3.674, 0.651], [-1.591, 4.593, 6.623], [-1.591, 4.593, 8.585], [-0.0, 3.674, 9.267], [-0.0, 3.674, 5.94], [-1.591, 4.593, 11.912], [-1.591, 4.593, 13.875], [-0.0, 3.674, 14.557], [-0.0, 3.674, 11.23], [3.182, 1.837, 1.333], [3.182, 1.837, 3.295], [4.773, 0.919, 3.978], [4.773, 0.919, 0.651], [3.182, 1.837, 6.623], [3.182, 1.837, 8.585], [4.773, 0.919, 9.267], [4.773, 0.919, 5.94], [3.182, 1.837, 11.912], [3.182, 1.837, 13.875], [4.773, 0.919, 14.557], [4.773, 0.919, 11.23], [1.591, 4.593, 1.333], [1.591, 4.593, 3.295], [3.182, 3.674, 3.978], [3.182, 3.674, 0.651], [1.591, 4.593, 6.623], [1.591, 4.593, 8.585], [3.182, 3.674, 9.267], [3.182, 3.674, 5.94], [1.591, 4.593, 11.912], [1.591, 4.593, 13.875], [3.182, 3.674, 14.557], [3.182, 3.674, 11.23], [0.0, 1.826, 17.184], [0.0, 1.836, 19.14], [1.6, 0.923, 19.828], [1.59, 0.927, 16.531], [-0.0, 1.838, 22.472], [-0.0, 1.837, 24.438], [1.59, 0.914, 25.119], [1.593, 0.92, 21.796], [-1.588, 4.599, 17.187], [-1.602, 4.59, 19.159], [0.0, 3.677, 19.821], [0.0, 3.659, 16.528], [-1.594, 4.591, 22.473], [-1.592, 4.592, 24.436], [-0.0, 3.678, 25.116], [-0.0, 3.675, 21.791], [3.182, 1.822, 17.184], [3.182, 1.854, 19.14], [4.764, 0.923, 19.828], [4.774, 0.928, 16.531], [3.182, 1.843, 22.482], [3.182, 1.838, 24.445], [4.774, 0.914, 25.119], [4.771, 0.92, 21.795], [1.588, 4.599, 17.187], [1.602, 4.59, 19.159], [3.182, 3.674, 19.831], [3.182, 3.658, 16.534], [1.594, 4.591, 22.473], [1.592, 4.592, 24.436], [3.182, 3.679, 25.122], [3.182, 3.674, 21.784], [0.0, 1.826, 27.735], [0.0, 1.836, 29.691], [1.6, 0.923, 30.379], [1.59, 0.927, 27.082], [-1.588, 4.599, 27.739], [-1.602, 4.59, 29.71], [0.0, 3.677, 30.372], [0.0, 3.659, 27.079], [3.182, 1.822, 27.735], [3.182, 1.854, 29.691], [4.764, 0.923, 30.379], [4.774, 0.928, 27.082], [1.588, 4.599, 27.739], [1.602, 4.59, 29.71], [3.182, 3.674, 30.382], [3.182, 3.658, 27.085]]}, "superlattice_after_relaxing": {"cell_A": [[6.364, 0.0, 0.0], [-3.182, 5.511, 0.0], [0.0, 0.0, 31.696]], "symbols": ["Zn", "O", "Zn", "O", "Zn", "O", "Zn", "O", "Zn", "O", "Zn", "O", "Zn", "O", "Zn", "O", "Zn", "O", "Zn", "O", "Zn", "O", "Zn", "O", "Zn", "O", "Zn", "O", "Zn", "O", "Zn", "O", "Zn", "O", "Zn", "O", "Zn", "O", "Zn", "O", "Zn", "O", "Zn", "O", "Zn", "O", "Zn", "O", "Mg", "O", "Zn", "O", "Zn", "O", "Zn", "O", "Zn", "O", "Zn", "O", "Zn", "O", "Zn", "O", "Mg", "O", "Zn", "O", "Zn", "O", "Zn", "O", "Zn", "O", "Mg", "O", "Zn", "O", "Zn", "O", "Mg", "O", "Zn", "O", "Zn", "O", "Zn", "O", "Mg", "O", "Zn", "O", "Zn", "O", "Mg", "O"], "positions_A": [[-0.0, 1.837, 1.327], [-0.0, 1.837, 3.292], [1.591, 0.918, 3.971], [1.592, 0.918, 0.649], [-0.0, 1.838, 6.62], [-0.0, 1.838, 8.589], [1.591, 0.919, 9.274], [1.591, 0.919, 5.938], [0.0, 1.838, 11.926], [0.0, 1.838, 13.891], [1.591, 0.915, 14.57], [1.591, 0.92, 11.242], [-1.596, 4.59, 1.328], [-1.591, 4.592, 3.293], [-0.0, 3.674, 3.971], [-0.0, 3.674, 0.648], [-1.591, 4.593, 6.621], [-1.591, 4.594, 8.589], [-0.0, 3.675, 9.274], [-0.0, 3.675, 5.938], [-1.591, 4.593, 11.922], [-1.592, 4.593, 13.887], [0.0, 3.679, 14.567], [-0.0, 3.674, 11.241], [3.182, 1.842, 1.331], [3.182, 1.837, 3.295], [4.773, 0.918, 3.971], [4.772, 0.918, 0.649], [3.182, 1.837, 6.62], [3.182, 1.838, 8.589], [4.773, 0.919, 9.274], [4.773, 0.919, 5.938], [3.182, 1.838, 11.926], [3.182, 1.838, 13.892], [4.773, 0.915, 14.57], [4.773, 0.92, 11.242], [1.595, 4.59, 1.328], [1.591, 4.592, 3.293], [3.182, 3.674, 3.972], [3.182, 3.673, 0.631], [1.591, 4.593, 6.621], [1.591, 4.594, 8.589], [3.182, 3.675, 9.273], [3.182, 3.675, 5.939], [1.591, 4.593, 11.922], [1.592, 4.593, 13.887], [3.182, 3.678, 14.571], [3.182, 3.674, 11.241], [0.0, 1.825, 17.18], [0.0, 1.837, 19.131], [1.599, 0.924, 19.82], [1.59, 0.928, 16.533], [0.0, 1.839, 22.466], [0.0, 1.838, 24.434], [1.59, 0.916, 25.118], [1.592, 0.921, 21.787], [-1.589, 4.598, 17.191], [-1.604, 4.589, 19.16], [0.0, 3.677, 19.817], [0.0, 3.657, 16.531], [-1.595, 4.592, 22.465], [-1.592, 4.593, 24.431], [0.0, 3.679, 25.114], [0.0, 3.676, 21.786], [3.182, 1.818, 17.181], [3.182, 1.856, 19.133], [4.765, 0.924, 19.82], [4.774, 0.928, 16.533], [3.182, 1.844, 22.472], [3.182, 1.839, 24.437], [4.774, 0.916, 25.118], [4.772, 0.921, 21.787], [1.589, 4.598, 17.191], [1.604, 4.589, 19.16], [3.182, 3.672, 19.822], [3.182, 3.653, 16.536], [1.595, 4.592, 22.465], [1.592, 4.593, 24.431], [3.182, 3.679, 25.12], [3.182, 3.675, 21.772], [0.0, 1.826, 27.733], [-0.0, 1.836, 29.686], [1.599, 0.922, 30.378], [1.59, 0.93, 27.082], [-1.589, 4.599, 27.738], [-1.603, 4.588, 29.709], [-0.0, 3.676, 30.375], [0.0, 3.657, 27.078], [3.182, 1.819, 27.733], [3.182, 1.854, 29.686], [4.765, 0.922, 30.378], [4.774, 0.93, 27.082], [1.589, 4.599, 27.738], [1.603, 4.588, 29.709], [3.182, 3.672, 30.375], [3.182, 3.654, 27.085]]}, "run_times": ["r²SCAN+rVV10 relaxation of a strained layer in VASP, 2 runs (4 to 32 atoms): 108 to 1,120 s each on 16 vCPUs (AMD EPYC).", "r²SCAN and HSE06 levels of a strained layer in VASP, 2 runs (4 to 32 atoms): 408 to 2,459 s each on 16 vCPUs (AMD EPYC, Intel Xeon).", "r²SCAN levels of a strained layer, without and with spin–orbit coupling, in VASP, 2 runs (4 to 32 atoms): 99 to 1,025 s each on 16 vCPUs (AMD EPYC).", "r²SCAN relaxation of the superlattice in VASP, 2 runs (96 atoms): 947 to 1,211 s each on 60 vCPUs (AMD EPYC, Intel Xeon)."]}